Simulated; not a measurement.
{"formula": "CaSiO3", "space_group": "C2/c", "property": "dielectric response", "method": {"name": "r²SCAN perturbation theory, at 0 K", "program": "dft", "known_error": "In our tests against measurements, in r²SCAN, electronic permittivities of main-group and closed-shell compounds were typically 4% too high (65 crystals), and static ones under 20 were 4% off (85, mostly measured at room temperature)."}, "notes": ["The indices and the reflectance, at normal incidence, hold well below the gap and above the vibrations, and the polarisability is by Clausius and Mossotti's relation. A single permittivity is a mean over directions, and the single index and the reflectance follow from the mean electronic permittivity. The principal indices are listed lowest first, and the birefringence is their spread.", "Tensors have x along a and y in the plane of a and b, and a Born tensor is that of the atom at its site's listed position, with a row for each direction of the field. An element's sites are numbered in the structure's order.", "The listed frequencies are harmonic, at Γ and transverse, with each degenerate set given once. Stability away from Γ wasn't calculated.", "The remaining notes are on the crystal's structure and ground state.", "A real form can lie above another if it is made at high pressure or temperature. DFT can also misrank two forms, as r²SCAN puts rutile above anatase, and hcp Co above bcc.", "The gap in r²SCAN is typically 20 to 30% too narrow, by our tests."], "caution": "The crystal's structure or ground state is in some doubt; see the notes after the results.", "structure": {"cell": {"a": 6.826, "b": 11.846, "c": 19.59, "beta": 90.65}, "sites": [["Ca", "4a", 0, 0, 0], ["Ca", "4e", 0, 0.0045, 0.25], ["Ca", "4e", 0, 0.3288, 0.25], ["Ca", "4e", 0, 0.6578, 0.25], ["Ca", "8f", 0.0111, 0.3355, 0.5004], ["Si", "8f", 0.0933, 0.1703, 0.6279], ["Si", "8f", 0.2016, 0.2027, 0.1222], ["Si", "8f", 0.2066, 0.4615, 0.1249], ["O", "8f", 0.0517, 0.0574, 0.8739], ["O", "8f", 0.0561, 0.2815, 0.8748], ["O", "8f", 0.1096, 0.3327, 0.1237], ["O", "8f", 0.1452, 0.1491, 0.1936], ["O", "8f", 0.1523, 0.1546, 0.0479], ["O", "8f", 0.1547, 0.4876, 0.6974], ["O", "8f", 0.1581, 0.4849, 0.5524], ["O", "8f", 0.1911, 0.1721, 0.7022], ["O", "8f", 0.2009, 0.1703, 0.5565]], "relaxed_in": "r²SCAN", "starting_structure": "a measured one from the Crystallography Open Database"}, "values": {"static_permittivity": 9.16, "electronic_permittivity": 2.72, "ionic_permittivity": 6.44, "refractive_index": 1.65, "principal_refractive_indices": [1.635, 1.635, 1.674], "birefringence": 0.039, "reflectance_below_the_gap": 0.06, "electronic_polarisability_Å3_per_formula_unit": 5.73, "static_permittivity_tensor": [[9.72, 0, 0.27], [0, 10.1, 0], [0.27, 0, 7.62]], "electronic_permittivity_tensor": [[2.67, 0, -0.01], [0, 2.67, 0], [-0.01, 0, 2.8]], "born_charges_e": [{"site": "Ca1", "mean": 2.41, "tensor": [[2.3, 0.22, -0.08], [0.22, 2.53, -0.07], [-0.02, 0.03, 2.41]]}, {"site": "Ca2", "mean": 2.4, "tensor": [[2.26, 0, 0.02], [0, 2.5, 0], [-0.02, 0, 2.46]]}, {"site": "Ca3", "mean": 2.41, "tensor": [[2.66, 0, -0.1], [0, 2.16, 0], [0.02, 0, 2.41]]}, {"site": "Ca4", "mean": 2.41, "tensor": [[2.27, 0, -0.01], [0, 2.52, 0], [-0.06, 0, 2.43]]}, {"site": "Ca5", "mean": 2.4, "tensor": [[2.45, 0.1, 0], [0.1, 2.32, -0.01], [-0.02, 0.04, 2.44]]}, {"site": "Si1", "mean": 2.96, "tensor": [[2.98, 0.02, 0.01], [0.02, 2.71, 0], [0.01, -0.01, 3.19]]}, {"site": "Si2", "mean": 2.96, "tensor": [[2.8, 0.13, 0], [0.12, 2.9, 0.01], [0.01, 0.01, 3.19]]}, {"site": "Si3", "mean": 2.95, "tensor": [[2.76, -0.11, 0], [-0.12, 2.93, 0], [0, 0, 3.15]]}, {"site": "O1", "mean": -1.8, "tensor": [[-2.25, 0.58, -0.02], [0.58, -1.63, 0], [-0.02, 0.01, -1.51]]}, {"site": "O2", "mean": -1.8, "tensor": [[-2.29, -0.56, -0.03], [-0.55, -1.59, -0.02], [-0.04, -0.02, -1.51]]}, {"site": "O3", "mean": -1.8, "tensor": [[-1.28, -0.03, -0.01], [-0.02, -2.6, -0.02], [0, -0.02, -1.51]]}, {"site": "O4", "mean": -1.77, "tensor": [[-1.53, -0.23, 0.27], [-0.2, -1.77, 0.42], [0.22, 0.33, -2.03]]}, {"site": "O5", "mean": -1.8, "tensor": [[-1.53, -0.19, -0.23], [-0.19, -1.76, -0.4], [-0.18, -0.32, -2.1]]}, {"site": "O6", "mean": -1.78, "tensor": [[-1.55, -0.23, 0.25], [-0.2, -1.76, 0.42], [0.2, 0.33, -2.01]]}, {"site": "O7", "mean": -1.78, "tensor": [[-1.53, -0.19, -0.21], [-0.21, -1.78, -0.43], [-0.16, -0.35, -2.01]]}, {"site": "O8", "mean": -1.8, "tensor": [[-1.87, 0, -0.46], [0, -1.42, -0.02], [-0.36, -0.01, -2.1]]}, {"site": "O9", "mean": -1.77, "tensor": [[-1.9, 0, 0.5], [0.03, -1.4, 0.01], [0.4, 0, -2.03]]}], "infrared_active_frequencies_cm-1": [71, 74, 80, 87, 94, 106, 113, 118, 126, 129, 139, 144, 151, 154, 158, 162, 164, 166, 179, 180, 181, 186, 188, 197, 207, 210, 214, 216, 223, 229, 236, 239, 241, 263, 286, 298, 300, 306, 307, 309, 314, 320, 329, 331, 334, 336, 338, 357, 358, 360, 363, 364, 412, 414, 415, 418, 465, 466, 492, 506, 507, 520, 547, 547, 555, 565, 577, 577, 711, 711, 712, 712, 920, 925, 926, 927, 934, 938, 985, 985, 987, 987, 991, 992, 1062, 1072, 1075, 1085, 1085, 1171], "permittivity_that_each_adds": [0.01, 0.05, 0.0, 0.0, 0.01, 0.53, 0.4, 0.41, 0.01, 0.19, 0.05, 0.06, 0.28, 0.0, 0.54, 0.07, 0.04, 0.09, 0.1, 0.02, 0.11, 0.05, 0.04, 0.03, 0.06, 0.17, 0.07, 0.05, 0.01, 0.45, 0.18, 0.02, 0.2, 0.73, 0.0, 0.04, 0.04, 0.0, 0.08, 0.07, 0.01, 0.0, 0.0, 0.0, 0.0, 0.0, 0.0, 0.0, 0.0, 0.0, 0.0, 0.0, 0.22, 0.21, 0.04, 0.04, 0.0, 0.0, 0.0, 0.0, 0.0, 0.0, 0.0, 0.0, 0.04, 0.0, 0.0, 0.0, 0.07, 0.08, 0.02, 0.01, 0.05, 0.02, 0.0, 0.01, 0.03, 0.05, 0.03, 0.04, 0.01, 0.0, 0.02, 0.0, 0.17, 0.0, 0.0, 0.0, 0.01, 0.0], "other_optical_frequencies_cm-1": [76, 78, 80, 99, 100, 121, 125, 131, 139, 140, 143, 155, 156, 162, 175, 177, 182, 182, 186, 188, 189, 195, 199, 210, 211, 215, 216, 218, 232, 233, 238, 246, 291, 304, 306, 310, 317, 320, 323, 331, 333, 334, 335, 335, 357, 363, 364, 369, 369, 414, 417, 417, 418, 465, 466, 494, 507, 507, 518, 547, 548, 564, 565, 577, 577, 712, 712, 712, 712, 923, 926, 926, 930, 932, 935, 984, 985, 986, 987, 990, 991, 1074, 1078, 1082, 1084, 1171, 1171], "highest_polar_longitudinal_frequency_cm-1": 1171}, "measured": ["Measured on CaSiO3 (wollastonite, P-1): refractive index 1.632 (at 589 nm, single listed value).", "Measured on CaSiO3 (amorphous): refractive index 1.628 (at 589 nm).", "Measured on CaSiO3 (wollastonite, P-1): refractive index 1.65 (average index).", "Measured on CaSiO3 (wollastonite, triclinic, P-1): size of the birefringence 0.014 (at 589 nm, natural mineral).", "Measured on CaSiO3 (wollastonite, P-1): size of the birefringence 0.014 (single crystal, at 589 nm).", "Measured on CaSiO3 (pseudo-wollastonite (α)): static permittivity 6.82 (ceramic, microwave frequency).", "Measured on CaSiO3 (wollastonite, P-1): static permittivity 6.17 (293 K).", "Measured on CaSiO3 (wollastonite, P-1): static permittivity 6.6."], "ground_state": {"method": "r²SCAN", "program": "dft", "energy_above_hull_meV_per_atom": 17, "magnetic_order": "none"}, "notes_on_the_results": {"notes": ["Of the 6.44 that the ions add to the mean permittivity, 0.73 comes from the vibration at 263 cm⁻¹ (kinetic energy 58% Ca and 37% O), 0.54 from that at 158 cm⁻¹ (64% Ca and 28% O) and 0.53 from that at 106 cm⁻¹ (61% O and 30% Ca). The polar vibrations' mean frequency, weighted by what each adds and taken over inverse squares, is 171 cm⁻¹. That leaves out those under 106 cm⁻¹, which together add only 0.07.", "The lowest optical vibration's kinetic energy is 51% Ca, 37% O and 12% Si, and the highest one's 53% O and 47% Si.", "The structure's symmetry forbids piezoelectricity.", "The remaining notes are on the crystal's structure and ground state.", "The crystal lies 17 meV per atom above another structure of this formula, a measured one (COD 9005777) in space group P-1."]}, "run_times": {"this_property": ["r²SCAN DFPT Γ-point phonons, permittivity and Born charges with their ground state (60 atoms, 12 k-points, further k-points of its own for the field's response): 4.5 min on 16 vCPUs (AMD EPYC)."]}}